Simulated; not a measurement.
{"formula": "LaAlIrO6", "space_group": "P-31c", "property": "effective masses", "method": {"name": "r²SCAN without spin–orbit coupling or phonons, as the bare bands' conductivity masses, averaged over each edge's carriers at 300 K", "program": "The DFT code and BoltzTraP2 26.3.1", "known_error": "We have no test on magnets or on bands as narrow as its electrons' and holes', whose masses depend strongly on the functional, and whose real carriers often hop as small polarons."}, "notes": ["A carrier's mass is the harmonic mean over directions.", "The distance to the next band is the least at one k-point, among the states within 0.1 eV of the edge.", "The masses are averaged over magnetic domains.", "Spin–orbit coupling on its heavy atoms can change the masses markedly.", "The moments are held in their order, which a real crystal may have lost at 300 K. Another order, even of nearly the same energy, can halve or double a heavy mass.", "The remaining notes are on the crystal's structure and ground state.", "The magnetic orders were compared without spin–orbit coupling, which is strong on Ir, and can change which is lowest.", "r²SCAN can choose the wrong magnetic order, or give one to a crystal that really has none."], "caution": "Some of these results are doubtful; see the notes after them.", "values": {"electron_mass_mₑ": 3.4, "electron_masses_by_direction_mₑ": {"in the ab plane": 2.7, "along c": 6.7}, "electron_density_of_states_mass_mₑ": 3.4, "effective_density_of_conduction_states_at_300_K_per_cm3": 1.6e+20, "distance_to_the_next_conduction_band_of_its_spin_eV": 0.0, "hole_mass_mₑ": 3.5, "hole_masses_by_direction_mₑ": {"in the ab plane": 3.9, "along c": 2.9}, "hole_density_of_states_mass_mₑ": 4.9, "effective_density_of_valence_states_at_300_K_per_cm3": 2.7e+20, "distance_to_the_next_valence_band_of_its_spin_eV": 0.02}, "structure": {"cell": {"a": 5.056, "c": 10.434}, "sites": [["La", "2b", 0, 0, 0], ["Al", "2c", "1/3", "2/3", 0.25], ["Ir", "2d", "2/3", "1/3", 0.25], ["O", "12i", 0.0035, 0.3739, 0.1488]], "relaxed_in": "r²SCAN", "starting_structure": "a calculated one from the Alexandria database"}, "ground_state": {"method": "r²SCAN", "program": "dft", "energy_above_hull_meV_per_atom": 16, "magnetic_order": "antiferromagnetic", "kind_of_order_is_decided_in_this_method": false}, "notes_on_the_results": {"notes": ["The gap of these bands, 0.67 eV, is well under HSE06's, 1.85, so their edges may be other states than the real ones, or have other shapes.", "The magnetic cell is twice as large as the crystal's primitive cell. That folds the bands, so the next band can be the same one, brought from another wavevector.", "The remaining notes are on the crystal's structure and ground state.", "The magnetic order is undecided, since the states that were compared may fill their orbitals differently.", "Without a U, the gap in r²SCAN of a compound with moments on an open d shell can be several times too narrow."]}, "run_times": {"this_property": ["r²SCAN single point with band energies, 6 runs (36 atoms, 90 k-points, spin-polarised): from 26 s (bands at 1 k-point) to 1.9 min (bands at 320 k-points) on 16 vCPUs (AMD EPYC), summing to 8.1 min.", "BoltzTraP2, band interpolation and Boltzmann transport (36 atoms, 22 bands, 515 irreducible k-points): 6 s on 4 vCPUs (AMD EPYC).", "Together these used 2.2 vCPU-hours."]}}